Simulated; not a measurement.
{"formula": "CuNi2Co3S8", "space_group": "R3m", "property": "altermagnetism and spin splitting", "method": {"name": "r²SCAN", "program": "dft", "known_error": "Its classing of a given order agreed with a second analysis for all 137 antiferromagnets in our tests, so it is as sure as the calculated order and structure."}, "notes": ["The remaining notes are on the crystal's structure and ground state.", "Without a U, r²SCAN can turn an insulating sulfide or selenide with moments into a metal, as r²SCAN did GaV₄S₈ in our tests, though most such metals had no gap in HSE06 either."], "caution": "The crystal's structure or ground state is in some doubt; see the notes after the results.", "structure": {"cell": {"a": 6.622, "c": 16.33}, "sites": [["Cu", "3a", 0, 0, 0], ["Ni", "3a", 0, 0, 0.2512], ["Ni", "3a", 0, 0, 0.6256], ["Co", "9b", 0.1669, 0.8331, 0.4591], ["S", "3a", 0, 0, 0.3856], ["S", "3a", 0, 0, 0.8638], ["S", "9b", 0.1515, 0.8485, 0.7143], ["S", "9b", 0.178, 0.822, 0.205]], "relaxed_in": "r²SCAN", "starting_structure": "a calculated one from the Alexandria database"}, "values": {"is_altermagnet": false, "largest_spin_moment_within_a_sphere_μB": 0.36}, "ground_state": {"method": "r²SCAN", "program": "dft", "energy_above_hull_meV_per_atom": 4, "magnetic_order": "antiferromagnetic", "kind_of_order_is_decided_in_this_method": false}, "notes_on_the_results": {"notes": ["In the calculated order, spins are parallel out to 6.62 Å, and opposed in all of the Ni1–Ni1 pairs at 6.65 Å and in all at 9.39 Å. An element's sites are numbered as they come in the structure. The real crystal's pattern can be another.", "It isn't an altermagnet, since a translation takes one spin's atoms to the other's, which makes the two spins' bands the same at every k-point. None of the orders that were searched is one.", "The remaining notes are on the crystal's structure and ground state.", "The magnetic order is undecided, since the lowest states are too close to rank with confidence. DFT often gives a metal weak moments that the real one lacks, so this one's may not be real."]}}